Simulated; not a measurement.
{"formula": "LaCuSi", "space_group": "I4_1md", "property": "band gap", "method": {"name": "HSE06, without phonons or spin–orbit coupling", "program": "dft", "known_error": "In our tests HSE06 closed several narrow gaps, of up to 0.3 eV, and an optical one of 0.75 eV. A zero can also be false where the real crystal has a lower symmetry."}, "structure": {"cell": {"a": 4.211, "c": 14.46}, "sites": [["La", "4a", 0, 0, 0], ["Cu", "4a", 0, 0, 0.4135], ["Si", "4a", 0, 0, 0.5818]], "relaxed_in": "r²SCAN", "starting_structure": "a calculated one from the Alexandria database"}, "values": {"band_gap_eV": 0.0}, "ground_state": {"method": "r²SCAN", "program": "dft", "energy_above_hull_meV_per_atom": 22, "band_gap_eV": 0.0, "magnetic_order": "none"}, "notes_on_the_results": {"notes": ["The remaining notes are on the crystal's structure and ground state.", "The crystal lies 22 meV per atom above another structure of this formula, a measured one (COD 1542213) in space group P6_3/mmc."]}, "run_times": {"this_property": ["HSE06 single point with band energies (6 atoms, 147 k-points, bands at 10 k-points): 58 s on 16 vCPUs (Intel Xeon)."]}}